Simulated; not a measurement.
{"formula": "Ba6PdN2", "space_group": "C2/m", "property": "plasma frequency and Fermi velocity", "method": {"name": "r²SCAN+rVV10", "program": "The DFT code and BoltzTraP2 26.3.1", "known_error": "In our tests on 28 metals, its plasma frequencies missed the measured ones by 13% in the median and were mostly too high, most of all in the magnets Fe and FeSn, at 1.7 and 2.6 times the measured."}, "notes": ["BoltzTraP2 interpolated the bands from 1357 irreducible k-points. The sums over the Fermi surface are at 300 K, without spin–orbit coupling. The plasma frequency is Drude's, unscreened. All electrons are taken to have one mean free path λ, which isn't calculated. Correlations that make electrons heavier are left out.", "These are the figures of the magnetic order that is given, and can change much with that order."], "caution": "The crystal's structure or ground state is in some doubt; see the notes after the results.", "values": {"plasma_frequency_eV": 1.36, "rms_fermi_velocity_1e5_m_per_s": 2.71, "resistivity_times_mean_free_path_1e-16_ohm_m2": 76.8, "lowest_plasma_frequency_eV": 1.08, "highest_plasma_frequency_eV": 1.52, "resistivity_times_mean_free_path_along_best_axis_1e-16_ohm_m2": 61.1, "resistivity_times_mean_free_path_along_worst_axis_1e-16_ohm_m2": 116, "spin_polarisation_of_current_percent": 8}, "structure": {"cell": {"a": 15.244, "b": 4.804, "c": 10.171, "beta": 103.33}, "sites": [["Ba", "4i", 0.1102, 0, 0.736], ["Ba", "4i", 0.1793, 0, 0.3919], ["Ba", "4i", 0.3659, 0, 0.8961], ["Pd", "2a", 0, 0, 0], ["N", "4i", 0.2525, 0, 0.6595]], "relaxed_in": "r²SCAN+rVV10", "starting_structure": "a calculated one from the Alexandria database"}, "ground_state": {"method": "r²SCAN+rVV10", "program": "dft", "energy_above_hull_meV_per_atom": 103, "magnetic_order": "ferromagnetic", "kind_of_order_is_decided_in_this_method": false}, "notes_on_the_results": {"notes": ["The plasma frequency is 1.52 eV along b, 1.44 at 20° from the normal to the bc plane and 1.08 at 20° from c, with a root mean square of 1.36.", "The resistivity times λ is 61.1 × 10⁻¹⁶ Ω m² along b, 70.9 along [101] and 116 at 23° from [10−1], with a harmonic mean of 76.8.", "The mean plasma frequency is 1.00 eV for the majority spin and 0.92 eV for the minority spin, which add in squares. In these sums the two spins have 0.16 and 0.23 states per eV and atom, with root-mean-square velocities of 3.14 and 2.38 × 10⁵ m/s. With one relaxation time, the current's spin polarisation is 8%, in favour of the majority spin.", "The remaining notes are on the crystal's structure and ground state.", "The magnetic order is undecided, since no order with opposed spins was tried. DFT often gives a metal weak moments that the real one lacks, so this one's may not be real."]}, "run_times": {"this_property": ["r²SCAN+rVV10 single point with band energies, 8 runs (9 atoms, 288 k-points, spin-polarised): from 40 s (bands at 64 k-points) to 99 s (bands at 679 k-points) on 16 vCPUs, summing to 8.6 min.", "BoltzTraP2, band interpolation and Boltzmann transport, 4 runs (9 atoms, 8 bands): from 4 s (64 irreducible k-points) to 9 s (1,357 irreducible k-points) on 4 vCPUs (Intel Xeon), summing to 21 s.", "Together these used 2.3 vCPU-hours."]}}